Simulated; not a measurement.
{"title": "The residual resistivity of CuAl2 (θ phase) with F between the sites, 6.2 for each 100 of all its sites", "composition, at.%": {"Cu": 31.4, "Al": 62.8, "F": 5.8}, "the perfect crystal": "CuAl2 (θ phase), I4/mcm (140)", "series": ["The residual resistivity of CuAl2 (θ phase) with F between the sites", "The residual resistivity of CuAl2 (θ phase) with defects, about 6 for each 100 of all the crystal's sites", "The residual resistivity of conductors with F between the sites, about 6 for each 100 of all the crystal's sites"], "method": "The Kubo–Greenwood formula, summed by our own script on the levels and velocities of plane-wave PAW DFT in VASP 6.6.1, in r²SCAN, PBEsol and LDA, all on structures that PBEsol relaxed at 520 eV on 2×2×2 k-points. Each method has one self-consistent run on each cell, on 8 other inequivalent k-points, at 400 eV, with a Gaussian smearing of 0.1 eV and the PBE PAW datasets F, Al and Cu. The runs have no spin, and no moments were tried. A periodic cell conducts perfectly by itself, so each one's conductivity, as a mean over directions, was summed with an added scattering rate η of 0.1 to 0.5 eV (a Lorentzian's half width), and fitted to 1/(ρ + aη) + cη. The result is the cells' mean ρ, and the extrapolation is our own. The atoms are at rest, so it leaves out phonons, as well as grain boundaries, surfaces, spin–orbit coupling and localisation beyond the cell.", "structures found by": "Three supercells of different shapes each had 70 Cu and 140 Al sites. In each, 13 F atoms were put at random, but at least 2.45 Å apart, on images of one place. That place is the lowest that the learned potential PET-MAD found for a lone one, by relaxing it from 8 holes and points between neighbours. Each cell was shaken and relaxed on PET-MAD, and PBEsol then relaxed its atoms and its cell. The disorder is frozen in, and wasn't annealed. We didn't calculate whether the crystal would hold so much, or would hold it in this form, so a real film may instead have other defects, clusters or a second phase.", "our tests": "We compared about 680 of our results with about 3 defects for each 100 sites, in PBEsol, with the dilute limit by another method and program, which they needn't match exactly. In hosts with ample carriers, about 530 defects with no spin gave a median of 0.99 times that limit, with four fifths between 0.78 and 1.22 times, and all between 0.3 and 2.5. Another 70 weak scatterers, whose limit is under 5 µΩ·cm, gave 0.8 to 2.3 times, and 34 that were run with spin 0.2 to 1.9. In semimetals and other hosts with few carriers, 46 gave 0.1 to 3.3 times. That leaves out the cases that we call unresolved and ten whose guests lay in another place, and no larger amount was compared. The functionals share these errors, so their spread is no bound on them.", "lab check": "This method narrowly passed its lab check on crystals. r²SCAN (or PBEsol, for three with moments) was off by a factor of 1.32 on average, where our limit for passing is 1.35, against the measured residual resistivities of 21 crystals with 2 to 26% of vacancies or solutes. It gave 0.6 to 1.3 times the measured value, but 3.5 times for one nitride whose perfect crystal is unstable. It put in the right order all ten pairs that differ only in amount, and whose measured values differ by over 20%. None had interstitials or exchanged atoms, and none was of NiAl, TiN, Ru, Mo, Rh or Ir.", "results": {"r²SCAN": {"the residual resistivity, in µΩ·cm": 22.2, "the same from each cell alone, µΩ·cm": [23.0, 18.7, 25.0], "the same from η of 0.2 to 0.6 eV, µΩ·cm": 23.7, "the same for the perfect crystal, which should give zero, µΩ·cm": 0.8, "states at the Fermi level, per eV and atom": 0.3, "the perfect crystal's states there": 0.29}, "PBEsol": {"the residual resistivity, in µΩ·cm": 20.6, "the same from each cell alone, µΩ·cm": [21.9, 18.0, 21.8], "the same from η of 0.2 to 0.6 eV, µΩ·cm": 21.9, "the same for the perfect crystal, which should give zero, µΩ·cm": 0.7, "states at the Fermi level, per eV and atom": 0.32, "the perfect crystal's states there": 0.31}, "LDA": {"the residual resistivity, in µΩ·cm": 20.0, "the same from each cell alone, µΩ·cm": [21.3, 17.7, 21.0], "the same from η of 0.2 to 0.6 eV, µΩ·cm": 21.3, "the same for the perfect crystal, which should give zero, µΩ·cm": 0.7, "states at the Fermi level, per eV and atom": 0.32, "the perfect crystal's states there": 0.31}}, "the methods' range, as % of their mean": 11, "the resistivity over the number of defects for each 100 of all the sites, µΩ·cm": {"r²SCAN": 3.6, "PBEsol": 3.3, "LDA": 3.2}, "each element's rough share of the states at the Fermi level within the atoms' spheres, in r²SCAN, %": {"Cu": 54, "Al": 45, "F": 1}, "the relaxed cells, in PBEsol": {"density, g/cm³": 4.42, "the perfect crystal's density, g/cm³": 4.5, "swelling over the perfect crystal with as many sites, % by volume (unsure by 0.5 points or more)": 4.8, "a guest's mean number of host atoms within 1.25 times its distance from the second nearest": {"Al": 2.0}, "the largest principal strain of any cell against the perfect crystal, at equal volumes, % (unsure by up to 2 points)": 2.6, "rms move of the atoms from their sites, Å": 0.18, "shortest and typical distance from an atom of the first element to the nearest of the second, Å": {"F–F": [4.25, 4.69], "F–Cu": [3.16, 3.24], "F–Al": [1.78, 1.8], "Cu–Cu": [2.43, 2.49], "Cu–Al": [2.46, 2.5], "Al–Al": [2.62, 2.74]}}, "the first cell": {"vectors, Å": [[-12.079, -6.015, 4.959], [-6.056, 12.066, -4.956], [-3.028, -9.099, -12.508]], "atoms, Å": [["F", -3.06, 6.0, -2.48], ["F", -15.13, -0.06, -12.44], ["F", -15.12, -6.08, -10.02], ["F", -6.09, 3.05, -7.52], ["F", -6.06, -3.05, -7.47], ["F", -12.1, 3.01, -7.46], ["F", -15.08, -6.03, -2.54], ["F", -9.07, -6.07, -12.5], ["F", -2.98, -0.02, 0.01], ["F", -9.06, 6.01, -5.02], ["F", -12.12, -9.07, -7.52], ["F", -15.12, -12.1, -7.55], ["F", -9.05, 0.02, -2.51], ["Al", -17.17, -2.04, -9.92], ["Al", -16.15, -7.05, -7.45], ["Al", -16.39, -4.78, -10.02], ["Al", -17.16, -4.01, -7.5], ["Al", -13.85, 1.22, -12.45], ["Al", -13.04, -3.98, -9.99], ["Al", -13.05, -2.11, -12.48], ["Al", -14.12, -1.02, -9.9], ["Al", -5.05, -8.1, -9.87], ["Al", -10.06, -1.01, -12.46], ["Al", -10.07, 0.95, -14.91], ["Al", -11.11, 2.02, -12.48], ["Al", -14.15, -5.05, -7.42], ["Al", -13.09, -10.08, -4.89], ["Al", -13.4, -7.76, -7.47], ["Al", -14.09, -7.06, -5.0], ["Al", -11.12, -2.07, -9.97], ["Al", -10.02, -7.0, -7.48], ["Al", -10.06, -5.08, -9.9], ["Al", -11.12, -4.02, -7.47], ["Al", -8.13, 0.9, -12.51], ["Al", -7.06, -4.06, -9.98], ["Al", -7.06, -2.03, -12.42], ["Al", -8.12, -1.0, -10.04], ["Al", -8.13, -5.11, -7.47], ["Al", -13.12, 1.98, -9.98], ["Al", -7.01, -8.1, -7.46], ["Al", -8.1, -7.04, -5.04], ["Al", -5.07, -2.07, -10.07], ["Al", -10.02, 5.01, -12.46], ["Al", -4.03, -5.09, -9.93], ["Al", -4.78, -4.33, -7.45], ["Al", -11.1, -8.09, -4.9], ["Al", -16.08, -0.99, -7.51], ["Al", -16.14, 0.98, -9.84], ["Al", -17.17, 2.04, -7.45], ["Al", -14.18, 0.92, -7.47], ["Al", -13.03, -3.99, -5.07], ["Al", -13.04, -2.09, -7.5], ["Al", -14.14, -0.97, -5.03], ["Al", -11.13, 3.94, -10.07], ["Al", -10.08, -1.01, -7.49], ["Al", -10.06, 0.93, -10.05], ["Al", -10.85, 1.74, -7.54], ["Al", -2.03, -5.12, -7.45], ["Al", -7.05, 2.01, -10.09], ["Al", -19.08, -2.09, -7.49], ["Al", -8.11, 5.04, -10.07], ["Al", -11.11, -2.06, -5.06], ["Al", -10.05, -6.99, -2.5], ["Al", -10.02, -5.08, -5.0], ["Al", -11.08, -4.01, -2.51], ["Al", -8.13, 0.95, -7.51], ["Al", -7.04, -4.02, -4.92], ["Al", -7.35, -1.77, -7.52], ["Al", -8.08, -1.01, -5.02], ["Al", -17.13, -2.03, -5.12], ["Al", -4.28, -1.29, -7.49], ["Al", -16.1, -5.05, -5.14], ["Al", -4.82, 1.79, -7.52], ["Al", -5.06, -2.04, -4.89], ["Al", -10.06, 5.1, -7.61], ["Al", -3.99, -5.08, -4.95], ["Al", -5.06, -4.0, -2.55], ["Al", -13.8, -4.74, -2.54], ["Al", -19.09, 2.06, -5.02], ["Al", -13.01, -8.12, -2.49], ["Al", -2.04, -0.97, -4.92], ["Al", -17.16, 3.99, -4.99], ["Al", -16.05, -0.92, -2.58], ["Al", -16.07, 0.97, -5.02], ["Al", -17.18, 2.08, -2.56], ["Al", -8.1, -5.04, -2.5], ["Al", -13.11, 2.01, -4.93], ["Al", -13.38, 4.28, -7.46], ["Al", -14.13, 5.05, -4.93], ["Al", -14.15, 0.98, -2.53], ["Al", -13.04, -3.97, -0.02], ["Al", -13.07, -2.03, -2.56], ["Al", -14.13, -0.96, -0.16], ["Al", -11.16, 3.96, -4.88], ["Al", -10.31, -1.25, -2.53], ["Al", -10.08, 1.0, -5.04], ["Al", -11.15, 2.09, -2.52], ["Al", -8.07, 7.07, -7.55], ["Al", -7.04, 1.99, -5.02], ["Al", -7.37, 4.33, -7.57], ["Al", -7.77, 4.75, -4.98], ["Al", -11.12, -2.04, -0.01], ["Al", -16.06, 5.1, -2.52], ["Al", -10.0, -5.09, -0.04], ["Al", -11.05, -4.02, 2.39], ["Al", -7.78, 1.3, -2.53], ["Al", -7.03, -3.99, -0.05], ["Al", -6.98, -2.09, -2.5], ["Al", -8.11, -1.0, 0.04], ["Al", -5.02, 4.01, -5.02], ["Al", -3.99, -0.98, -2.57], ["Al", -4.02, 0.98, -4.93], ["Al", -5.01, 1.99, -2.59], ["Al", -1.99, 1.01, -2.61], ["Al", -6.96, 8.08, -5.01], ["Al", -0.96, -2.04, -2.56], ["Al", -7.75, 10.75, -4.97], ["Al", -14.13, 7.02, -2.54], ["Al", -13.1, 2.03, -0.16], ["Al", -13.07, 4.01, -2.51], ["Al", -17.17, -4.08, -12.57], ["Al", -5.1, -2.05, 0.0], ["Al", -10.06, 5.07, -2.41], ["Al", -10.32, 7.28, -4.99], ["Al", -11.08, 8.07, -2.5], ["Al", -14.12, -5.07, -12.56], ["Al", -13.1, -10.13, -10.14], ["Al", -10.1, 0.99, -0.02], ["Al", -13.81, -7.36, -10.06], ["Al", -8.07, 7.05, -2.39], ["Al", -7.35, 1.75, 0.04], ["Al", -7.1, 4.08, -2.48], ["Al", -11.16, -3.99, -12.47], ["Al", -17.11, 4.0, -0.02], ["Al", -4.34, 4.74, -2.52], ["Al", -16.11, 1.02, -0.12], ["Al", -8.16, -0.96, -14.98], ["Al", -11.04, -8.08, -9.99], ["Al", -16.42, -1.35, -12.48], ["Al", -10.05, -11.13, -10.11], ["Al", -10.83, -10.34, -7.51], ["Al", -7.79, -4.77, -12.45], ["Al", -7.05, -10.11, -9.98], ["Al", -4.28, 1.24, 0.01], ["Al", -8.07, -7.08, -9.87], ["Al", -16.91, -7.85, -10.04], ["Al", -4.29, -7.36, -12.5], ["Al", -13.03, -2.06, 2.35], ["Al", -5.08, -3.99, -12.38], ["Al", -13.85, -10.85, -7.53], ["Al", -19.14, -4.0, -10.02], ["Al", -19.11, -2.15, -12.5], ["Al", -20.18, -1.01, -9.9], ["Cu", -18.16, -6.06, -8.79], ["Cu", -6.09, -0.02, -11.26], ["Cu", -15.09, -3.05, -11.23], ["Cu", -15.1, -3.05, -8.74], ["Cu", -12.1, -0.05, -13.7], ["Cu", -12.1, -0.06, -11.22], ["Cu", -15.1, -9.11, -6.23], ["Cu", -15.1, -9.06, -3.74], ["Cu", -12.1, -6.03, -8.72], ["Cu", -12.05, -6.06, -6.22], ["Cu", -9.12, -3.05, -11.21], ["Cu", -9.09, -3.04, -8.73], ["Cu", -9.1, -9.08, -6.22], ["Cu", -15.11, 3.0, -8.69], ["Cu", -6.06, -6.06, -8.69], ["Cu", -6.06, -6.06, -6.22], ["Cu", -18.15, -0.04, -8.69], ["Cu", -18.12, -0.01, -6.26], ["Cu", -15.09, -3.01, -6.28], ["Cu", -15.11, -3.0, -3.82], ["Cu", -12.1, -0.03, -8.74], ["Cu", -12.13, -0.03, -6.26], ["Cu", -9.08, 2.97, -11.26], ["Cu", -9.08, 2.99, -8.81], ["Cu", -12.06, -6.04, -3.75], ["Cu", -12.07, -6.05, -1.26], ["Cu", -9.07, -3.06, -6.24], ["Cu", -9.07, -3.03, -3.76], ["Cu", -6.05, -0.01, -8.78], ["Cu", -6.04, -0.01, -6.26], ["Cu", -6.06, -6.05, -3.77], ["Cu", -12.08, 6.01, -6.23], ["Cu", -3.01, -3.03, -6.21], ["Cu", -3.0, -3.02, -3.76], ["Cu", -6.02, 6.04, -8.78], ["Cu", -6.04, 6.06, -6.28], ["Cu", -15.13, 3.0, -6.21], ["Cu", -15.13, 3.03, -3.75], ["Cu", -15.11, -3.0, -1.32], ["Cu", -3.0, 3.04, -3.79], ["Cu", -12.09, 0.0, -3.79], ["Cu", -12.08, 0.01, -1.32], ["Cu", -9.1, 3.03, -6.27], ["Cu", -9.11, 3.03, -3.75], ["Cu", -12.04, -6.04, 1.19], ["Cu", -12.05, -6.02, 3.68], ["Cu", -9.06, -3.02, -1.28], ["Cu", -9.05, -3.04, 1.19], ["Cu", -6.06, -0.03, -3.75], ["Cu", -6.03, -0.03, -1.25], ["Cu", -9.06, 9.05, -6.24], ["Cu", -9.05, 9.04, -3.71], ["Cu", -15.13, 3.05, -1.31], ["Cu", -18.14, -6.08, -11.3], ["Cu", -12.09, 6.03, -3.73], ["Cu", -12.09, 6.06, -1.24], ["Cu", -12.13, 0.01, 1.17], ["Cu", -15.14, -9.11, -8.79], ["Cu", -9.08, 3.03, -1.23], ["Cu", -12.08, -6.02, -11.23], ["Cu", -6.05, 6.1, -3.74], ["Cu", -9.09, -3.03, -13.71], ["Cu", -12.08, -12.11, -8.8], ["Cu", -12.1, -12.11, -6.24], ["Cu", -9.05, -9.1, -11.24], ["Cu", -9.08, -9.09, -8.73], ["Cu", -3.0, 3.02, -1.25], ["Cu", -6.05, -6.11, -11.2], ["Cu", -9.06, 2.97, -16.19], ["Cu", -9.06, 2.96, -13.71]]}, "run_times": ["relaxations with the learned potential PET-MAD, and not DFT, 5 runs (55 to 223 atoms): 43 to 54 s each on 4 vCPUs (AMD EPYC, Intel Xeon).", "PBEsol relaxation, in VASP, 5 runs (210 to 223 atoms): 1,087 to 6,087 s each on 32 vCPUs (AMD EPYC, Intel Xeon).", "r²SCAN single point with optical matrix elements, in VASP, 6 runs (210 to 223 atoms): 1,583 to 3,877 s each on 32 vCPUs (AMD EPYC).", "PBEsol single point with optical matrix elements, in VASP, 6 runs (210 to 223 atoms): 1,181 to 3,038 s each on 32 vCPUs (AMD EPYC, Intel Xeon).", "LDA single point with optical matrix elements, in VASP, 6 runs (210 to 223 atoms): 894 to 1,947 s each on 32 vCPUs (AMD EPYC, Intel Xeon)."]}